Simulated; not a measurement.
{"formula": "Sr2CoRhO5", "space_group": "Cmc2_1", "property": "refractive index and optical absorption", "method": {"name": "r²SCAN+U by independent particles, moved to HSE06's gap, without excitons, local fields, phonons or spin–orbit coupling", "program": "dft", "known_error": "We have no test on magnets, and in our tests on 54 other crystals with direct gaps over 1.2 eV, it missed the refractive index measured below the gap by 3% on average."}, "notes": ["The onsets share the error of HSE06's gap. In our tests on 44 magnetic insulators of 3d metals, HSE06 missed the measured gap, mostly an edge of absorption, by 0.7 eV on average, and was usually too wide.", "The remaining notes are on the crystal's structure and ground state.", "In our tests on oxides, the gap in r²SCAN with a U missed measured ones by 0.5 eV on average, and was about as often too wide as too narrow.", "r²SCAN+U can choose the wrong magnetic order, or give one to a crystal that really has none."], "caution": "Some of these results are doubtful; see the notes after them.", "structure": {"cell": {"a": 3.314, "b": 13.695, "c": 10.189}, "sites": [["Sr", "4a", 0, 0.1104, 0], ["Sr", "4a", 0, 0.1426, 0.3706], ["Co", "4a", 0, 0.4617, 0.2268], ["Rh", "4a", 0, 0.2086, 0.6589], ["O", "4a", 0, 0.0587, 0.6384], ["O", "4a", 0, 0.2847, 0.0341], ["O", "4a", 0, 0.3158, 0.2834], ["O", "4a", 0, 0.3626, 0.6783], ["O", "4a", 0, 0.5027, 0.3919]], "relaxed_in": "r²SCAN+U (U = 2.3 eV on Co)", "starting_structure": "a calculated one from the Alexandria database"}, "values": {"refractive_index_at_long_wavelengths": 2.36, "electronic_permittivity": 5.58, "refractive_index_at_589_nm": 2.87, "refractive_index_at_589_nm_by_polarisation": {"along a": 2.78, "along b": 3.24, "along c": 2.53}, "birefringence_at_long_wavelengths": 0.24, "birefringence_at_589_nm": 0.712, "abbe_number": null, "onset_of_direct_absorption_at_1_per_μm_eV": 2.19, "onset_above_band_gap_eV": 0.01, "onset_of_direct_absorption_at_10_per_μm_eV": 2.25, "direct_absorption_at_589_nm_per_μm": 0, "efficiency_of_an_ideal_solar_cell_0.5_μm_thick_by_direct_absorption_percent": 18.7}, "ground_state": {"method": "r²SCAN+U", "program": "dft", "energy_above_hull_meV_per_atom": 59, "magnetic_order": "antiferromagnetic"}, "notes_on_the_results": {"notes": ["Every transition is moved up by 1.22 eV, which makes the least direct gap 2.19 eV, as in HSE06. That is also its band gap, to within 0.02 eV.", "The transition across r²SCAN+U's least direct gap is weak: its Kane energy 2|p|²/m is 0.02 eV, as a mean over polarisations (0.00 along a, 0.06 along b and 0.01 along c). Several states lie at each end, and the Kane energy is summed over those at one end. No transition at that point up to 3.0 eV higher has a mean Kane energy of 1 eV. But absorption is strong just above that gap, so the transition across the least direct gap doesn't describe the edge.", "The polarisations' onsets lie close together: their spread, from where one reaches 1 per μm to where all do, is 0.03 eV.", "Up to 9 eV, the mean ε₂, smoothed by 0.1 eV, has peaks of 4.8 at 2.4 eV, 6.5 at 5.8 eV and 3.8 at 7.4 eV.", "The mean index doesn't rise from 656 nm to 486, where it is 2.64 and 2.22, so it has no Abbe number.", "Sunlight (AM1.5G) offers 10.9 mA/cm² above the band gap of 2.18 eV, of which a film 500 nm thick on a mirror, with no reflection at its front, absorbs 10.8. With only the radiative loss of a perfect absorber with that gap, a film's efficiency would be 18.7%. That is as uncertain as the absorption near the edge.", "The shift exceeds the gap that it corrects, so the strength of the absorption near the edge is uncertain. Where that absorption is strong, the index is uncertain too, even at long wavelengths. In a magnet one shift for all transitions is crude, and those within an ion's own shell, which colour many such crystals, are missing.", "The order of its spins splits polarisations that the given structure makes alike, so the spread of the onsets is unsure, and the birefringence may owe something to that order."]}, "run_times": {"this_property": ["HSE06 single point with band energies (36 atoms, 20 k-points, bands at 8 k-points, spin-polarised): 1.9 min on 32 vCPUs (AMD EPYC).", "r²SCAN+U single point with independent-particle optics (36 atoms, 90 k-points, 350 bands, k·p interpolation between the k-points, spin-polarised): 6.9 min on 16 vCPUs (AMD EPYC).", "r²SCAN+U single point with independent-particle optics (36 atoms, 90 k-points, 1 k-point for the optics, 126 empty bands, spin-polarised): 3.0 min on 16 vCPUs (AMD EPYC).", "Together these used 3.6 vCPU-hours."]}}